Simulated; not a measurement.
{"formula": "LiAmO2", "space_group": "Pnma", "property": "relaxed structure and formation energy", "method": {"name": "r²SCAN", "program": "dft", "known_error": "On compounds of Pa to Cm in our tests, with or without rVV10, it missed over 50 measured formation enthalpies by 0.07 to 0.08 eV per atom and 147 volumes by 2.2% on average."}, "notes": ["DFT took every step of the relaxation. No distortion of lower symmetry was looked for, except any that an order of spins or orbitals brings, so the crystal may be unstable against one.", "The values with spin–orbit coupling rest on a further run, with no atom moved and the spins started along c. All the others leave it out. With Pa to Cm we haven't tested the coupling's effect on the formation energy against measurement, and it can differ much between functionals and between programs.", "The hull is built from a list of measured and predicted phases of these elements, in the same method. Most of those were relaxed by a learned potential and then loosely by DFT, which in a few left the potential's cell as it was.", "In our tests the cohesive energies of Th to Cm missed by up to 1 eV per atom.", "The density takes Am's mass number as 243.", "The states at the Fermi level are averaged over about 0.1 eV.", "A label such as O1 counts that element's sites, in the structure's order.", "The formation energy is relative to bcc Li, distorted double hcp Am (antiferromagnetic in r²SCAN, unlike the real metal) and O₂ molecules.", "Nearly all the compounds of Am from which the hull is built are copies of like elements' compounds, so a missing competing phase is likelier than usual.", "A partly filled 5f shell has several states in r²SCAN, and a calculation can end in one that is up to 0.1 eV per atom above the lowest, with another gap and another ranking of the magnetic orders. In our tests against measurement, r²SCAN bound trivalent americium too weakly, by about 0.8 eV for each Am atom, and tetravalent by 0.4. So it can make americium divalent where it really isn't.", "The moments on americium are the spins alone, without the orbital moment. In trivalent americium, the usual kind, the orbital moment cancels the spin, so americium may really have no moment.", "Americium has no stable isotope, so this crystal is radioactive.", "r²SCAN can give a metal moments that are too large, or that the real one lacks, and can choose the wrong order."], "caution": "Some of these results are doubtful; see the notes after them.", "structure": {"cell": {"a": 11.488, "b": 3.506, "c": 5.383}, "sites": [["Li", "4c", 0.064, 0.25, 0.0972], ["Am", "4c", 0.3599, 0.25, 0.0513], ["O", "4c", 0.03, 0.25, 0.7513], ["O", "4c", 0.1972, 0.25, 0.3049]], "relaxed_in": "r²SCAN", "before_relaxation": {"source": "a guess, made by putting other elements into another crystal's structure, with its cell estimated from like compounds, by learned potentials and a fit to DFT's volumes", "space_group": "Pnma", "cell": {"a": 11.528, "b": 3.491, "c": 5.39}, "sites": [["Li", "4c", 0.063, 0.25, 0.0948], ["Am", "4c", 0.359, 0.25, 0.0439], ["O", "4c", 0.0289, 0.25, 0.7476], ["O", "4c", 0.198, 0.25, 0.291]]}}, "values": {"formation_energy_eV_per_atom": -2.71, "energy_above_hull_meV_per_atom": 43, "cohesive_energy_eV_per_atom": 5.1, "band_gap_eV": 0.0, "states_at_fermi_level_per_eV_per_atom": 0.27, "unenhanced_sommerfeld_coefficient_mJ_per_K2_per_mol_of_atoms": 0.63, "density_g_per_cm3": 8.64, "volume_Å3_per_atom": 13.55, "magnetic_order": "ferromagnetic", "kind_of_order_is_decided_in_this_method": true, "net_moment_μB_per_formula_unit": 6.0, "formation_energy_with_spin_orbit_eV_per_atom": -2.755, "band_gap_with_spin_orbit_eV": 0.0, "states_at_fermi_level_with_spin_orbit_per_eV_per_atom": 0.54, "dimensions_of_bonding": 3, "is_polar": false, "nearest_neighbours_Å": {"Li–O": 1.89, "Am–O": 2.29}, "neighbours": {"Li": "4 O (1 at 1.89, 1 at 1.90 and 2 at 2.21 Å, the nearest two 138° apart) [LiO₄ tetrahedron, uneven bonds, angles 100 to 138°]", "Am": "6 O at 2.29 to 2.54 Å [AmO₆ octahedron, uneven bonds, angles 81 to 100°]", "O1": "3 Li (1 at 1.90 and 2 at 2.21 Å) and 3 Am (2 at 2.41 and 1 at 2.54 Å)", "O2": "1 Li at 1.89 Å and 3 Am (2 at 2.29 and 1 at 2.31 Å)"}, "shortest_distances_of_other_pairs_Å": {"Li–Li": 2.52, "Li–Am": 3.01, "Am–Am": 3.51}, "lowest_mixture_of_other_formulas": [{"formula": "Am2O3", "space_group": "Ia-3", "share_of_atoms": 0.625, "formation_energy_eV_per_atom": -3.215}, {"formula": "Li2O", "space_group": "Fm-3m", "share_of_atoms": 0.375, "formation_energy_eV_per_atom": -1.982, "structure_is_from": "the Materials Project"}], "energy_above_that_mixture_meV_per_atom": 43}, "notes_on_the_results": {"notes": ["Through its 4 O, Li shares edges with 2 Li and 3 Am, and corners with 2 Li (Li–O–Li 105°) and 6 Am. Through its 6 O, Am shares edges with 3 Li and 4 Am, and corners with 6 Li and 4 Am (Am–O–Am 125°).", "Another structure of this formula, one built by analogy with a form of LiNdO₂, in space group P2_1/c, lies 17 meV per atom below the crystal. That structure has a formation energy of −2.727 eV per atom and 12.1 Å³ per atom, and is listed with 16 atoms in its primitive cell. On its own mesh of k-points, that structure's gap is zero in r²SCAN (a full calculation may find another magnetic order, and a gap that differs by about 1 eV).", "The relaxed crystal is itself among the listed phases, one built by analogy with a form of LiGdO₂.", "It has no gap, as the valence and conduction bands overlap, by at least 0.27 eV. r²SCAN puts the filled 5f levels of americium too high and the empty ones too low, which can close a gap, and then makes its magnetic order unreliable. Such salts are usually insulators, so the real crystal may well have a gap.", "With spin–orbit coupling it has no gap, as the valence and conduction bands, of both spins together, overlap by at least 0.25 eV. Without it there is none, as they overlap by at least 0.27 eV. The two overlaps come from different k-points, so a change in them needn't all be the coupling's. Spin–orbit coupling's change in the states at the Fermi level is so large that it may come from a sharp peak in the density of states, and is then unreliable."]}, "run_times": {"relaxation_and_ground_state": ["r²SCAN single point (16 atoms, 48 k-points, spin-polarised): 76 s on 4 vCPUs (Intel Xeon).", "r²SCAN single point, 22 runs (spin-polarised): from 22 s (16 atoms, 144 k-points, light settings) to 10 min (64 atoms, 128 k-points) on 16 vCPUs, summing to 35 min.", "r²SCAN relaxation, 3 runs (spin-polarised): from 6.1 min (16 atoms, 210 k-points, 8 steps) to 19 min (64 atoms, 24 k-points, 6 steps) on 16 vCPUs (Intel Xeon), summing to 31 min.", "r²SCAN single point with band energies, 4 runs (16 atoms, 512 k-points, spin-polarised): from 76 s (bands at 15 k-points) to 3.4 min (bands at 202 k-points) on 16 vCPUs (Intel Xeon), summing to 8.0 min.", "r²SCAN single point with density of states (16 atoms, 96 k-points, 768-point k-mesh for the density of states, spin-polarised): 49 s on 16 vCPUs (Intel Xeon).", "r²SCAN+SOC single point with density of states (16 atoms, 96 k-points, 768-point k-mesh for the density of states): 9.8 min on 16 vCPUs (Intel Xeon).", "r²SCAN+SOC single point with band energies (16 atoms, 96 k-points, bands at 19 k-points): 6.0 min on 16 vCPUs (Intel Xeon).", "Together these used 24 vCPU-hours."]}}